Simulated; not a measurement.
{"formula": "SrAl2O4", "space_group": "P2_1", "property": "a calculation that gave no result", "of": {"calculation": "a search for hops in a learned potential", "settings": {"ion": "O", "by": "interstitial"}}, "method": {"name": "a search for hops in a learned potential, for the crystal as relaxed in r²SCAN", "program": "UPET 0.3.1, and the DFT code"}, "notes": ["The remaining notes are on the crystal's structure and ground state.", "The gap in r²SCAN is typically 20 to 30% too narrow, by our tests."], "structure": {"cell": {"a": 5.164, "b": 8.808, "c": 8.445, "beta": 93.5}, "sites": [["Sr", "2a", 0.199, 0, 0.0303], ["Sr", "2a", 0.2516, 0.9929, 0.4898], ["Al", "2a", 0.2, 0.323, 0.32], ["Al", "2a", 0.2222, 0.3247, 0.7082], ["Al", "2a", 0.2713, 0.6547, 0.2], ["Al", "2a", 0.2883, 0.662, 0.8099], ["O", "2a", 0.0623, 0.1985, 0.8287], ["O", "2a", 0.0979, 0.8276, 0.7941], ["O", "2a", 0.1016, 0.5093, 0.7322], ["O", "2a", 0.1181, 0.275, 0.5131], ["O", "2a", 0.3439, 0.5027, 0.3282], ["O", "2a", 0.3541, 0.6064, 0.0082], ["O", "2a", 0.4083, 0.1769, 0.2687], ["O", "2a", 0.4369, 0.8218, 0.2639]], "relaxed_in": "r²SCAN", "starting_structure": "a measured one from the Crystallography Open Database"}, "ground_state": {"method": "r²SCAN", "program": "dft", "energy_above_hull_meV_per_atom": 0, "magnetic_order": "none"}, "notes_on_the_results": {"notes": ["No barrier is given for interstitial O, since the search in the learned potential failed to reach the saddle of a hop that may decide the barrier, and a second search, in PET-OMat, gave no sound path either. So DFT had no sound path to calculate. The search ran in the learned potential PET-MAD, in a supercell of 56 atoms that repeats every 9.6 Å, with the crystal's lattice held. The interstitial and its saddles were then relaxed again in a cell of 280 atoms (16.3 Å), whose energies are given. The potential has no notion of charge. The interstitial can rest in several forms. Form A is at (0.03, 0.31, 0.15), with 1 Al at 1.80 Å and 1 O at 1.51 Å. Form B, which is 0.13 eV higher, is at (0.14, 0.27, 0.92), with 1 Al at 1.93 Å and 1 O at 1.52 Å. Form C, which is 0.11 eV higher, is at (0.58, 0.18, 0.03), with 1 Al at 1.80 Å and 1 O at 1.49 Å. Form D, which is 0.15 eV higher, is at (0.72, 0.19, 0.02), with 1 Al at 1.78 Å and 1 O at 1.49 Å. Form E, which is 0.23 eV higher, is at (0.26, 0.57, 0.41), with 1 Al at 1.90 Å and 1 O at 1.53 Å. Form F, which is 0.21 eV higher, is at (0.31, 0.28, 0.55), with 1 Al at 1.78 Å and 1 O at 1.49 Å. Form G, which is 0.27 eV higher, is at (0.56, 0.19, 0.39), with 1 Al at 1.90 Å and 1 O at 1.52 Å. Form H, which is 0.32 eV higher, is a pair of O atoms 2.50 Å apart that share one O5 site. Energies are counted from the interstitial's lowest form. The interstitial's lowest hops are one from form D to form E, in which 2 atoms move, but not in step, by 3.26 and 2.15 Å, with its saddle at 0.26 eV (1.91 in the smaller cell); one from form E to form H, in which 3 atoms move, but not in step, by 2.75, 1.27 and 0.95 Å, at 0.88 eV; one from form A to form B, in which 2 atoms move together, by 3.47 and 1.06 Å, at 1.11 eV; one from form G to form H, in which 3 atoms move, but not in step, by 3.08, 1.27 and 0.95 Å, at 1.20 eV in the smaller cell; one from form F to form G, in which 2 atoms move, but not in step, by 3.08 and 1.02 Å, at 1.21 eV in the smaller cell. A saddle that is given only for the smaller cell couldn't be followed into the larger. Of 80 candidate hops, 31 were followed to a saddle. The search dropped 5 of the 80 beforehand, for lying over about 5 eV halfway or for sliding to another resting place. As the potential relaxes them, without DFT, the hops that it followed to a saddle cross the crystal along b at 1.23 eV, which is at best an upper limit. That figure doesn't count as a value. Halfway along, and roughly relaxed by the potential in the smaller cell, 3 hops whose saddles weren't reached lie at 0.34 eV, 0.47 eV and 0.54 eV. The search broke down there, so that is no result. Their bands had their highest images at 19.50 eV, 5.77 eV and 14.08 eV when given up, which is no result either. The search was then repeated with PET-OMat as the potential. As the potential relaxes them, without DFT, the hops that it followed to a saddle cross the crystal along b at 0.63 eV, which fails a check and may be far off. That figure doesn't count as a value. Halfway along, and roughly relaxed by the potential in the smaller cell, one hop whose saddle wasn't reached lies at 0.46 eV. The search broke down there, so that is no result. Its band had its highest image at 0.89 eV when given up, which is no result either. Every barrier, place, length and energy here, but the perfect crystal's, comes from structures that the learned potential relaxed and DFT didn't. Fixed settings of the search for hops, unless a run says otherwise: BFGS relaxes the defect's forms to 0.015 eV/Å or for 150 steps, whichever comes first. Each hop is first relaxed halfway along, in up to 5 of the roomiest ways past the atoms in between. Only hops that may bear on a barrier, and a few more, get a band, by one of those ways. Another way gets one only if its middle lies below that band's top, so a lower way can be missed. A band starts with 5 to 9 images between its ends, and has springs of 1 eV/Å² and the improved tangent. FIRE moves it to 0.3 eV/Å or for 25 steps, and then, with its top image climbing and looser limits for the others, to 0.04 eV/Å or for 80 steps. A band that passes a resting place is split there. A top image that hasn't settled is then moved on its own, by BFGS. A hop is given up if its ends relax to other places, if over 0.12 eV/Å is left on its top image, or if an atom jumps over 2.2 Å between images. In a larger cell BFGS relaxes each form and saddle to 0.01 eV/Å or for 110 steps, with a saddle kept from moving along its unstable mode, or along its band if none is found. It counts as lost there if its fastest atom's distance to one of its 4 nearest neighbours changes by over 0.3 Å. Any band still running 120 minutes into the search is stopped, and so is any relaxation at 180 minutes. Fixed settings of the denser bands in PET-MAD: up to 12 hops that still have no saddle, and may decide the easiest path or the barrier that was asked for, get such bands from two starts, and keep the lower. Those have 7 to 35 images between their ends, whatever number the run has set, and springs of 5 eV/Å². FIRE moves them whole for up to 250 steps, and only then do their top images climb, by BFGS. They are given up 220 minutes into the search, and in this potential the search's other two limits on time are 180 minutes longer than usual. Within one search, any second potential only recalculates the energies, with no atom moved, and its figures aren't given here."]}, "run_times": {"this_calculation": ["The learned potential PET-MAD, relaxations and nudged elastic bands for an interstitial's hops, then single points of the smaller cell in PET-OMat (57 atoms, at least 31 paths, minima and saddles relaxed again with 281 atoms): 4.4 h on 16 vCPUs (AMD EPYC).", "The learned potential PET-OMat, relaxations and nudged elastic bands for an interstitial's hops, then single points of the smaller cell in PET-MAD (57 atoms, at least 31 paths, minima and saddles relaxed again with 281 atoms): 4.2 h on 16 vCPUs (AMD EPYC).", "Together these used 139 vCPU-hours."]}}